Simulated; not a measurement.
{"formula": "FeCo5Ge3", "space_group": "P6_3/mcm", "property": "plasma frequency and Fermi velocity", "method": {"name": "r²SCAN", "program": "The DFT code and BoltzTraP2 26.3.1", "known_error": "In our tests on 28 metals, its plasma frequencies missed the measured ones by 13% in the median and were mostly too high, most of all in the magnets Fe and FeSn, at 1.7 and 2.6 times the measured."}, "notes": ["BoltzTraP2 interpolated the bands from 1330 irreducible k-points. The sums over the Fermi surface are at 300 K, without spin–orbit coupling. The plasma frequency is Drude's, unscreened. All electrons are taken to have one mean free path λ, which isn't calculated. Correlations that make electrons heavier are left out.", "These are the figures of the magnetic order that is given, and can change much with that order.", "The remaining notes are on the crystal's structure and ground state.", "r²SCAN puts the magnetic metals Cr, Fe and Co too low in energy beside many of their compounds, so one that has been made can seem unstable, most of all where that element is among its competing phases.", "r²SCAN can give a metal moments that are too large, or that the real one lacks, and can choose the wrong order."], "caution": "The crystal's structure or ground state is in some doubt; see the notes after the results.", "structure": {"cell": {"a": 6.984, "c": 4.962}, "sites": [["Fe", "2b", 0, 0, 0], ["Co", "4d", "1/3", "2/3", 0], ["Co", "6g", 0.3132, 0, 0.25], ["Ge", "6g", 0.6461, 0, 0.25]], "relaxed_in": "r²SCAN", "starting_structure": "a calculated one from the Alexandria database"}, "values": {"plasma_frequency_eV": 2.36, "rms_fermi_velocity_1e5_m_per_s": 2.26, "resistivity_times_mean_free_path_1e-16_ohm_m2": 22.9, "lowest_plasma_frequency_eV": 2.07, "highest_plasma_frequency_eV": 2.85, "resistivity_times_mean_free_path_along_best_axis_1e-16_ohm_m2": 14.7, "resistivity_times_mean_free_path_along_worst_axis_1e-16_ohm_m2": 31.7, "spin_polarisation_of_current_percent": 42}, "ground_state": {"method": "r²SCAN", "program": "dft", "energy_above_hull_meV_per_atom": 145, "magnetic_order": "ferrimagnetic"}, "notes_on_the_results": {"notes": ["The plasma frequency is 2.07 eV in the ab plane and 2.85 along c, with a root mean square of 2.36.", "The resistivity times λ is 31.7 × 10⁻¹⁶ Ω m² in the ab plane and 14.7 along c, with a harmonic mean of 22.9.", "The mean plasma frequency is 1.99 eV for the majority spin and 1.28 eV for the minority spin, which add in squares. In these sums the two spins have 0.17 and 0.32 states per eV and atom, with root-mean-square velocities of 3.26 and 1.50 × 10⁵ m/s. With one relaxation time, the current's spin polarisation is 42%, in favour of the majority spin.", "The remaining notes are on the crystal's structure and ground state.", "In its magnetic order, a distortion shifts atoms by up to 0.04 Å, which is averaged out in the structure that is given."]}, "run_times": {"this_property": ["r²SCAN single point with band energies, 3 runs (18 atoms, 490 k-points, spin-polarised): from 2.1 min (bands at 48 k-points) to 3.9 min (bands at 210 k-points) on 4 vCPUs, summing to 8.9 min.", "r²SCAN single point with band energies, 6 runs (18 atoms, 490 k-points, spin-polarised): from 73 s to 2.5 min (both of those: bands at 333 k-points) on 16 vCPUs, summing to 11 min.", "r²SCAN single point with band energies, 4 runs (18 atoms, 490 k-points, spin-polarised): from 7 s (bands at 280 k-points) to 7 s (bands at 320 k-points) on one H100 GPU, summing to 27 s.", "BoltzTraP2, band interpolation and Boltzmann transport, 5 runs (18 atoms): from 5 s (18 bands, 98 irreducible k-points) to 26 s (18 bands, 1,330 irreducible k-points) on 4 vCPUs (AMD EPYC), summing to 56 s.", "Together these used 3.6 vCPU-hours and 27 s of an H100."]}}